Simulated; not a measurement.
{"formula": "Tl2Pb3PaSe6", "space_group": "C2/m", "property": "Bader charges", "method": {"name": "r²SCAN+rVV10, with Bader's analysis of the density", "program": "our DFT code", "known_error": "In our tests on over 100 crystals, our DFT code's and VASP's mean charges of an element differed by 0.01 e in the median, and by about 0.3 e at most, in perchlorates, where our DFT code's match a calculation with all the electrons."}, "notes": ["A Bader charge is not an oxidation state: in a salt it's usually smaller, and in an alloy it also counts how the atoms share the space.", "Our own script averages the atoms' charges, and gives any maximum of the density on a bond between two like atoms of a non-metal or metalloid to those atoms.", "The values leave out spin–orbit coupling.", "The remaining notes are on the crystal's structure and ground state.", "Few compounds of Pa have been made, so a missing competing phase is likelier than usual.", "A partly filled 5f shell has several states in r²SCAN, and a calculation can end in one that is up to 0.1 eV per atom above the lowest, with another gap and another ranking of the magnetic orders.", "r²SCAN puts the filled 5f levels of protactinium too high and the empty ones too low, so the real gap may be much wider than r²SCAN's.", "With spin–orbit coupling a gap in r²SCAN+rVV10 is usually too narrow, so it needn't be nearer the real one than the gap without.", "r²SCAN+rVV10 can choose the wrong magnetic order, or give one to a crystal that really has none."], "caution": "The crystal's structure or ground state is in some doubt; see the notes after the results.", "values": {"mean_charges_e": {"Tl": 0.52, "Pb": 0.96, "Pa": 2.06, "Se": -1.0}, "mean_basin_volumes_Å3": {"Tl": 29.4, "Pb": 26.9, "Pa": 22.2, "Se": 32.8}}, "structure": {"cell": {"a": 7.724, "b": 13.324, "c": 7.418, "beta": 110.06}, "sites": [["Tl", "4g", 0, 0.1693, 0], ["Pb", "2c", 0, 0, 0.5], ["Pb", "4h", 0, 0.3381, 0.5], ["Pa", "2b", 0, 0.5, 0], ["Se", "4i", 0.2809, 0, 0.2534], ["Se", "8j", 0.2319, 0.3503, 0.2442]], "relaxed_in": "r²SCAN+rVV10", "starting_structure": "a calculated one from the Alexandria database"}, "ground_state": {"method": "r²SCAN+rVV10", "program": "our DFT code", "energy_above_hull_meV_per_atom": 16, "magnetic_order": "ferromagnetic", "kind_of_order_is_decided_in_this_method": false}, "notes_on_the_results": {"notes": ["The remaining notes are on the crystal's structure and ground state.", "The ground state's moments on protactinium are the spins alone, without the orbital moments that spin–orbit coupling brings. The real moments on protactinium, and their order, may be quite different, or they may vanish.", "The magnetic order is undecided, since the lowest states are too close to rank with confidence. The spins lie 7.4 Å or more apart and hardly couple, so they would be paramagnetic at all but the lowest temperatures.", "The gap depends on the order: in r²SCAN+rVV10 and on the same k-points, another state, with opposed spins and no net moment, has a gap that is 0.05 eV wider."]}, "run_times": {"this_property": ["Our DFT code, r²SCAN+rVV10 single point with Bader charges (12 atoms, 180 k-points, spin-polarised): 77 s on 16 vCPUs (Intel Xeon)."]}}